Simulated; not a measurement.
{"formula": "Ba2MgHfS5", "space_group": "Cmc2_1", "property": "band gap under pressure", "method": {"name": "r²SCAN+rVV10, from cells of slightly less and more volume with the shape and atoms relaxed, at 0 K", "program": "dft", "known_error": "In our tests of r²SCAN on nine mostly stiff crystals without moments, the gap's dE/d ln V was on average 1.0 eV from the measured one and its dE/dP 7 meV per GPa, though a soft crystal's error per GPa can be many times that."}, "notes": ["The slopes leave out spin–orbit coupling, which can change them.", "The remaining notes are on the crystal's structure and ground state.", "The gap in r²SCAN+rVV10 is typically 20 to 30% too narrow, by our tests."], "values": {"gap_slope_with_pressure_meV_per_GPa": -75.3, "gap_slope_with_log_volume_eV": 3.56, "least_direct_gap_slope_with_log_volume_eV": 3.14, "hydrostatic_bulk_modulus_GPa": 47.2}, "structure": {"cell": {"a": 3.996, "b": 17.667, "c": 12.826}, "sites": [["Ba", "4a", 0, 0.1072, 0], ["Ba", "4a", 0, 0.1305, 0.3771], ["Mg", "4a", 0, 0.4444, 0.2342], ["Hf", "4a", 0, 0.2119, 0.6662], ["S", "4a", 0, 0.0661, 0.6308], ["S", "4a", 0, 0.2826, 0.0362], ["S", "4a", 0, 0.3067, 0.2998], ["S", "4a", 0, 0.3502, 0.6836], ["S", "4a", 0, 0.5017, 0.4003]], "relaxed_in": "r²SCAN+rVV10", "starting_structure": "a calculated one from the Alexandria database"}, "ground_state": {"method": "r²SCAN+rVV10", "program": "dft", "energy_above_hull_meV_per_atom": 55, "band_gap_eV": 1.54, "band_gap_with_spin_orbit_eV": 1.52, "magnetic_order": "none"}, "notes_on_the_results": {"notes": ["With 2% less and more volume (steps of 0.02 in ln V), and the shape and atoms relaxed, the pressure changes by +0.99 and −0.90 GPa, which is a bulk modulus of 47.2 GPa. Each 1% of volume changes a by 0.21%, b by 0.44% and c by 0.34%.", "The r²SCAN+rVV10 gap changes by −72 meV when squeezed and by +70 meV when stretched, so dE/d ln V is 3.56 eV and dE/dP is −75.3 meV per GPa.", "The least direct gap changes by −63 meV when squeezed and by +62 meV when stretched, so its dE/d ln V is 3.14 eV and its dE/dP is −66.5 meV per GPa."]}, "run_times": {"this_property": ["r²SCAN+rVV10 relaxation in a fixed cell, 6 runs (18 atoms, 120 k-points): from 19 s (1 step) to 54 s (6 steps) on 16 vCPUs (AMD EPYC), summing to 3.8 min.", "r²SCAN+rVV10 single point with band energies, 3 runs (18 atoms, bands at 54 k-points): from 16 s (24 k-points) to 19 s (20 k-points) on 16 vCPUs (AMD EPYC), summing to 52 s.", "Together these used 75 vCPU-minutes."]}}